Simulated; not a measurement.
{"series": "On surfaces of HfO₂ that end in a halide, a metal atom takes 2 HCOO in exchange for the surface's halide", "what_changes": "the face or the site", "about": "These values are gathered from the members' own records, and the series may have further members that aren't given here. A pair of members is compared in the methods that have both. The methods disagree on it if two put it in opposite orders, each by more than any stated margin, and it's otherwise too close to tell if one is within that margin. Signs are counted likewise. A percentage is null where the mean size is within the margin. Agreement between methods doesn't show that they're right.", "quantities": [{"quantity": "the energy to take up the last ligand from its acid, in eV", "methods_and_checks": ["A model of a step in thermal atomic layer etching. Materials and reagents are varied systematically, so this pair needn't be a known or workable etch. Each value is the energy of its equation's right side less the left, so a large positive one is a very unfavourable step. What isn't in square brackets is a gas. Each gas is the one written molecule, though some would condense or form dimers, as those of Al and Ga do strongly. Plane-wave PAW DFT, with no zero-point terms. Learned potentials proposed the structures, r²SCAN+rVV10 converged them, and any other method is a single point on those. RPBE has no dispersion term, so can put a state that dispersion binds, as it does a large adsorbed molecule, far too high. This sort missed our check against the temperatures at which chlorosilanes and TiCl₄ begin to etch fluoride powders, which tests only an order. Over 17 cases, the energy of an atom's whole removal from one flat face in r²SCAN+rVV10 put 28 of 38 like pairs (74%) in the measured order, where the mark was 75% and chance gives 50%. Those cases rest on seven slabs, and no other ligand or sort of surface was tested. With two or more ligands on the atom, one search alone can miss a far lower form. "], "members": [{"member": "amorphous HfO₂ with 6.7 F per nm²", "note": "[Hf with 1 HCOO] + HCOOH → [Hf with 2 HCOO] + HF. It starts from a rebuilt surface, 0.21 eV below the prepared one in r²SCAN+rVV10, in which the Hf atom has 5 F and 1 O as neighbours. An O and an F beside that atom have traded sites. With 1 HCOO, 1 of the surface's own O has changed site. That state's energy includes this, on which the methods can differ much. With 2 HCOO, 1 of the surface's own O has changed site. That state's energy includes this, on which the methods can differ much. The whole face can rebuild to a lower form. Its own record lists a doubt.", "r²SCAN+rVV10": -0.39, "rev-vdW-DF2": -0.39, "ωB97M-V": -0.41}, {"member": "chlorinated monoclinic HfO₂(-111), with 9.2 Cl per nm²", "note": "[Hf with 1 HCOO] + HCOOH → [Hf with 2 HCOO] + HCl. It starts from a rebuilt surface, 0.76 eV below the prepared one in r²SCAN+rVV10, in which the Hf atom has already come out onto the surface, 3.2 Å from its site, and has 5 Cl and 1 O as neighbours. Some O and Cl have also changed sites. With 1 HCOO, 1 of the surface's own O has changed site. That state's energy includes this, on which the methods can differ much. With 1 HCOO, the Hf atom has moved 3.9 Å from its place in the rebuilt surface. With 2 HCOO, 1 of the surface's own O has changed site. That state's energy includes this, on which the methods can differ much. With 2 HCOO, the Hf atom has moved 4.1 Å from its place in the rebuilt surface. Its own record lists a doubt.", "r²SCAN+rVV10": -0.67, "HSE06-D3(BJ)": -0.53, "rev-vdW-DF2": -0.57, "RPBE": -0.37, "ωB97M-V": -0.66}, {"member": "fluorinated monoclinic HfO₂(-111), with 18.3 F per nm²", "note": "[Hf with 1 HCOO] + HCOOH → [Hf with 2 HCOO] + HF. It starts from a rebuilt surface, 1.19 eV below the prepared one in r²SCAN+rVV10, in which the Hf atom has already come out onto the surface, 6.3 Å from its site, and has 6 F as neighbours. An O and an F have also traded sites 8 Å from that atom, which gives 0.2 eV of that gain. With 1 HCOO, 1 of the surface's own O has changed site. That state's energy includes this, on which the methods can differ much. With 1 HCOO, the Hf atom has moved 6.6 Å from its place in the rebuilt surface. With 2 HCOO, 1 of the surface's own O has changed site. That state's energy includes this, on which the methods can differ much. With 2 HCOO, the Hf atom has moved 5.9 Å from its place in the rebuilt surface. The whole face can rebuild to a lower form. Its own record lists a doubt.", "r²SCAN+rVV10": -0.22, "HSE06-D3(BJ)": -0.31, "rev-vdW-DF2": -0.1, "RPBE": 0.33, "ωB97M-V": -0.21}]}, {"quantity": "the energy for the atom to leave with its ligands, in eV", "methods_and_checks": ["A model of a step in thermal atomic layer etching. Materials and reagents are varied systematically, so this pair needn't be a known or workable etch. Each value is the energy of its equation's right side less the left, so a large positive one is a very unfavourable step. What isn't in square brackets is a gas. Each gas is the one written molecule, though some would condense or form dimers, as those of Al and Ga do strongly. Plane-wave PAW DFT, with no zero-point terms. Learned potentials proposed the structures, r²SCAN+rVV10 converged them, and any other method is a single point on those. RPBE has no dispersion term, so can put a state that dispersion binds, as it does a large adsorbed molecule, far too high. This sort missed our check against the temperatures at which chlorosilanes and TiCl₄ begin to etch fluoride powders, which tests only an order. Over 17 cases, the energy of an atom's whole removal from one flat face in r²SCAN+rVV10 put 28 of 38 like pairs (74%) in the measured order, where the mark was 75% and chance gives 50%. Those cases rest on seven slabs, and no other ligand or sort of surface was tested. With two or more ligands on the atom, one search alone can miss a far lower form. "], "members": [{"member": "amorphous HfO₂ with 6.7 F per nm²", "note": "[Hf with 2 HCOO] → [vacancy] + HfF₂(HCOO)₂. It starts from a rebuilt surface, 0.21 eV below the prepared one in r²SCAN+rVV10, in which the Hf atom has 5 F and 1 O as neighbours. An O and an F beside that atom have traded sites. With 2 HCOO, 1 of the surface's own O has changed site. That state's energy includes this, on which the methods can differ much. Around the vacancy, 1 of the surface's own O has changed site. That state's energy includes this, on which the methods can differ much. The whole face can rebuild to a lower form. Its own record lists a doubt.", "r²SCAN+rVV10": 5.42, "HSE06-D3(BJ)": 5.15, "rev-vdW-DF2": 4.44, "RPBE": 2.07, "ωB97M-V": 5.64}, {"member": "chlorinated monoclinic HfO₂(-111), with 9.2 Cl per nm²", "note": "[Hf with 2 HCOO] → [vacancy] + HfCl₂(HCOO)₂. It starts from a rebuilt surface, 0.76 eV below the prepared one in r²SCAN+rVV10, in which the Hf atom has already come out onto the surface, 3.2 Å from its site, and has 5 Cl and 1 O as neighbours. Some O and Cl have also changed sites. With 2 HCOO, 1 of the surface's own O has changed site. That state's energy includes this, on which the methods can differ much. With 2 HCOO, the Hf atom has moved 4.1 Å from its place in the rebuilt surface. Around the vacancy, 1 of the surface's own O has changed site. That state's energy includes this, on which the methods can differ much. Its own record lists a doubt.", "r²SCAN+rVV10": 3.59, "HSE06-D3(BJ)": 3.76, "rev-vdW-DF2": 3.07, "RPBE": 0.8, "ωB97M-V": 3.81}, {"member": "fluorinated monoclinic HfO₂(-111), with 18.3 F per nm²", "note": "[Hf with 2 HCOO] → [vacancy] + HfF₂(HCOO)₂. It starts from a rebuilt surface, 1.19 eV below the prepared one in r²SCAN+rVV10, in which the Hf atom has already come out onto the surface, 6.3 Å from its site, and has 6 F as neighbours. An O and an F have also traded sites 8 Å from that atom, which gives 0.2 eV of that gain. With 2 HCOO, 1 of the surface's own O has changed site. That state's energy includes this, on which the methods can differ much. With 2 HCOO, the Hf atom has moved 5.9 Å from its place in the rebuilt surface. The whole face can rebuild to a lower form. Its own record lists a doubt.", "r²SCAN+rVV10": 3.85, "HSE06-D3(BJ)": 3.72, "rev-vdW-DF2": 2.99, "RPBE": 0.6, "ωB97M-V": 3.92}], "agreement": {"margin": 0.03, "all methods but RPBE": {"on_each_member's_sign": {"agree": 3, "disagree": 0}, "on_each_pair's_order": {"agree": 2, "disagree": 1}}, "all methods": {"on_each_member's_sign": {"agree": 3, "disagree": 0}, "on_each_pair's_order": {"agree": 2, "disagree": 1}}, "HSE06-D3(BJ) against r²SCAN+rVV10": {"on_each_member's_sign": {"agree": 3, "disagree": 0}, "on_each_pair's_order": {"agree": 2, "disagree": 1}, "mean_difference": -0.0767, "mean_absolute_difference_as_percent_of_the_mean_size": 4.4, "mean_absolute_difference_in_changes_between_members_as_percent_of_their_mean_size": 24.0}, "rev-vdW-DF2 against r²SCAN+rVV10": {"on_each_member's_sign": {"agree": 3, "disagree": 0}, "on_each_pair's_order": {"agree": 2, "disagree": 1}, "mean_difference": -0.787, "mean_absolute_difference_as_percent_of_the_mean_size": 18.4, "mean_absolute_difference_in_changes_between_members_as_percent_of_their_mean_size": 25.1}, "ωB97M-V against r²SCAN+rVV10": {"on_each_member's_sign": {"agree": 3, "disagree": 0}, "on_each_pair's_order": {"agree": 3, "disagree": 0}, "mean_difference": 0.17, "mean_absolute_difference_as_percent_of_the_mean_size": 4.0, "mean_absolute_difference_in_changes_between_members_as_percent_of_their_mean_size": 8.2}, "RPBE against r²SCAN+rVV10": {"on_each_member's_sign": {"agree": 3, "disagree": 0}, "on_each_pair's_order": {"agree": 2, "disagree": 1}, "mean_difference": -3.13, "mean_absolute_difference_as_percent_of_the_mean_size": 73.0, "mean_absolute_difference_in_changes_between_members_as_percent_of_their_mean_size": 30.6}}}, {"quantity": "the energy of the whole removal from this site, in eV", "methods_and_checks": ["A model of a step in thermal atomic layer etching. Materials and reagents are varied systematically, so this pair needn't be a known or workable etch. Each value is the energy of its equation's right side less the left, so a large positive one is a very unfavourable step. What isn't in square brackets is a gas. Each gas is the one written molecule, though some would condense or form dimers, as those of Al and Ga do strongly. Plane-wave PAW DFT, with no zero-point terms. Learned potentials proposed the structures, r²SCAN+rVV10 converged them, and any other method is a single point on those. RPBE has no dispersion term, so can put a state that dispersion binds, as it does a large adsorbed molecule, far too high. This sort missed our check against the temperatures at which chlorosilanes and TiCl₄ begin to etch fluoride powders, which tests only an order. Over 17 cases, the energy of an atom's whole removal from one flat face in r²SCAN+rVV10 put 28 of 38 like pairs (74%) in the measured order, where the mark was 75% and chance gives 50%. Those cases rest on seven slabs, and no other ligand or sort of surface was tested. With two or more ligands on the atom, one search alone can miss a far lower form. "], "members": [{"member": "amorphous HfO₂ with 6.7 F per nm²", "note": "[surface] + 2 HCOOH → [vacancy] + HfF₂(HCOO)₂ + 2 HF. It starts from a rebuilt surface, 0.21 eV below the prepared one in r²SCAN+rVV10, in which the Hf atom has 5 F and 1 O as neighbours. An O and an F beside that atom have traded sites. Around the vacancy, 1 of the surface's own O has changed site. That state's energy includes this, on which the methods can differ much. The whole face can rebuild to a lower form. Its own record lists a doubt.", "r²SCAN+rVV10": 4.82, "HSE06-D3(BJ)": 4.61, "rev-vdW-DF2": 4.08, "RPBE": 2.76, "ωB97M-V": 4.88}, {"member": "chlorinated monoclinic HfO₂(-111), with 9.2 Cl per nm²", "note": "[surface] + 2 HCOOH → [vacancy] + HfCl₂(HCOO)₂ + 2 HCl. It starts from a rebuilt surface, 0.76 eV below the prepared one in r²SCAN+rVV10, in which the Hf atom has already come out onto the surface, 3.2 Å from its site, and has 5 Cl and 1 O as neighbours. Some O and Cl have also changed sites. Around the vacancy, 1 of the surface's own O has changed site. That state's energy includes this, on which the methods can differ much. Its own record lists a doubt.", "r²SCAN+rVV10": 2.26, "HSE06-D3(BJ)": 2.7, "rev-vdW-DF2": 1.96, "ωB97M-V": 2.43}, {"member": "fluorinated monoclinic HfO₂(-111), with 18.3 F per nm²", "note": "[surface] + 2 HCOOH → [vacancy] + HfF₂(HCOO)₂ + 2 HF. It starts from a rebuilt surface, 1.19 eV below the prepared one in r²SCAN+rVV10, in which the Hf atom has already come out onto the surface, 6.3 Å from its site, and has 6 F as neighbours. An O and an F have also traded sites 8 Å from that atom, which gives 0.2 eV of that gain. The whole face can rebuild to a lower form. Its own record lists a doubt.", "r²SCAN+rVV10": 3.07, "HSE06-D3(BJ)": 2.93, "rev-vdW-DF2": 2.64, "RPBE": 1.81, "ωB97M-V": 3.08}]}]}